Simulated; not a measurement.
{"formula": "BaAuAs", "space_group": "P6_3/mmc", "property": "optical response and colour of a metal", "method": {"name": "r²SCAN+rVV10", "program": "dft", "known_error": "In our tests on 21 metals, its reflectance near 633 nm missed the measured one by 4 percentage points in the median, but by 19 to 28 in copper, TiN and AuAl₂, and in an earlier test by 38 in VN."}, "notes": ["The spectrum is that of independent particles, without local fields or spin–orbit coupling. The free electrons' damping isn't calculated, but taken as 0.1 eV. The transitions between bands are smeared by 0.1 eV, and their lifetimes, which would smooth peaks and dips, are left out.", "A reflectance is a flat surface's at normal incidence, and the colour is that of its mirror reflection in daylight. They and ε are means over polarisations. The film is free-standing and has that mean ε, and the sunlight is AM1.5G. The sphere is far smaller than the wavelength, and a value for a range is a mean over photon energy.", "r²SCAN+rVV10 puts the filled d bands of Au too high, so any transitions from them begin too low, in a true metal by some tenths of an eV."], "caution": "Some of these results are doubtful; see the notes after them.", "structure": {"cell": {"a": 4.552, "c": 9.031}, "sites": [["Ba", "2a", 0, 0, 0], ["Au", "2c", "1/3", "2/3", 0.25], ["As", "2d", "1/3", "2/3", 0.75]], "relaxed_in": "r²SCAN+rVV10", "starting_structure": "a calculated one from the Materials Project"}, "values": {"unscreened_plasma_energy_of_free_electrons_eV": null, "polarisation_of_plasmon_and_onset": "none, as they are those of the mean ε", "lowest_plasmon_eV": null, "interband_onset_eV": null, "reflectance_percent": {"450 nm": 40, "550 nm": 48, "633 nm": 42, "650 nm": 41}, "permittivity_at_633_nm": {"ε1": 15, "ε2": 11}, "interband_ε2": {"0.5 eV": 10, "0.75 eV": 11, "1 eV": 9.9, "1.25 eV": 6.9, "1.5 eV": 7.9, "2 eV": 12, "3 eV": 9.1, "5 eV": 7.7}, "colour_CIELAB": {"L*": 73, "a*": -6, "b*": 7, "C*": 9}, "sunlight_absorbed_by_an_opaque_piece_percent": 61, "daylight_through_a_10_nm_film_percent": 26, "width_of_hyperbolic_range_eV": 0.0, "absorption_of_a_small_sphere_in_water_um2_per_um3": {"400 to 700 nm": 13, "700 to 1350 nm": 2.9}, "mean_interband_ε2_from_800_to_2500_nm": 9.0}, "ground_state": {"method": "r²SCAN+rVV10", "program": "dft", "energy_above_hull_meV_per_atom": 0, "magnetic_order": "none"}, "notes_on_the_results": {"notes": ["In this method it is a semimetal, whose few free carriers depend on how the Fermi level is smeared. Their plasma energy comes out about 1.2 eV (1.4 across c and 0.4 along c), which is too rough to count as a value, and the plasmon gets none either.", "Up to 8 eV, the mean ε₂ of the transitions between bands has local peaks of 11 at 0.7 eV and 20 at 2.3 eV. It is already over 1 at 0.3 eV, the lowest energy that is looked at, so no onset is given.", "At 633 nm, depending on the polarisation, it reflects 44% across c and 38% along c, a contrast of 6 points.", "The absorption of a small sphere of it in water has no strong, clear peak between 0.5 and 5 eV, but rises to 53 μm² per μm³ by 5 eV. The sphere's plasmon needs ε₁ near −3.5 and a small ε₂.", "From 4.60 eV to 7.18 eV, ε₁ is negative for one polarisation and positive for another, and that is the widest of several such stretches. But to count as hyperbolic it has to be larger in size than ε₂ in both, and no such range is 0.05 eV wide. Within that stretch it comes nearest at 5.16 eV, where ε is −1.3 + 7.1i across c and 3.1 + 7.1i along c."]}, "run_times": {"this_property": ["r²SCAN+rVV10 single point with independent-particle optics (6 atoms, 500 k-points, 55 empty bands): 9.2 min on 4 vCPUs (AMD EPYC)."]}}